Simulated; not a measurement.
{"material": "amorphous Ti₀.₇Ge₀.₃O₂ on InGaP₂", "family": "amorphous insulators on silicon, germanium and other cubic channels", "design": {"channel": "InGaP2", "host": "Ti", "guest": "Ge", "share": 0.3, "nitrogen": 0}, "what": "one periodic stack of amorphous Ti₀.₇Ge₀.₃O₂ and InGaP₂(001), with two interfaces", "formula": "Ga24In24Ti32Ge14O104P40", "method": "A stack is periodic, with two abrupt interfaces on InGaP₂(001), and has no native oxide, interlayer, hydrogen or fixed charge. Both of the channel's faces end in Ga and In. The insulator has just enough extra anions to take the electrons of the faces' cut bonds. The channel is an unstrained, ordered cell of eight atoms, and not a random alloy. The insulator was melted and quenched between the faces by the learned potential PET-MAD, with every mass set to 25 u, under restraints that keep the channel whole, its back bonds free of anions, the anions apart and the film unpolarised. Then r²SCAN relaxed it for up to about eight steps at one k-point, with the channel's inner planes held, and lined up the two sides by the potentials at their atoms. The insulator's edges are medians over 6 cells of the glass alone, which PET-MAD quenched and r²SCAN relaxed. They are from PBE0 with 1/ε∞ of exact exchange, in one snapshot of PET-MAD's zero-point and 300 K vibrations. The channel's edges are HSE06's at r²SCAN's lattice, with the valence edge raised as spin–orbit coupling raises r²SCAN's. The code is our DFT code, but for the channel's lattice and spin–orbit shift and the glass's ε∞, which are VASP's.", "check_against_measurements": {"summary": "This method failed its check, against internal photoemission from one group on 12 channels and photoemission from seven groups on silicon. Between channels, a change in the insulator's conduction edge over the channel's valence edge was 0.68 eV off (root mean square), where 0.5 was allowed and predicting no change gives 0.70. A change of insulator was 0.69 eV off for electrons, against 0.64, and 0.87 for holes, against 0.92. Without silica, both were about twice as far off as predicting no change. Against internal photoemission, the conduction edges of insulators other than silica lay 0.5 eV too low on silicon, on average, and 0.5 eV too high on germanium. Barriers for holes were 0.7 eV too high on average, and Al₂O₃'s and HfO₂'s on silicon 0.9 to 2.3 eV too high. Nine of the alloy channels weren't compared, SiGe among them. The channel's gap, which the barrier for electrons subtracts, is unchecked, as are the density, the permittivity and the bonds.", "properties": {}}, "caveats": ["The potential feels no long-range field, and it sets where the ions near the interface end up, and so the interface's dipole. Melting eight pairs again in r²SCAN moved their mean barriers by up to 0.7 eV, and the standard errors leave that out.", "A stack has a gap if r²SCAN gives it over 0.3 eV at its one k-point. The others are averaged in, and the mean is unsound if they are the majority.", "By our own rule, a cell is partly crystallised if its cations' strongest Bragg peak is over half a perfect crystal's. Glassy ones have 0.15 to 0.4 of it, and some lie between.", "The hybrid's gaps of these glasses can miss those of real films by about 2 eV either way. Silica's is 9.9 eV against a measured 8.9 (Afanas'ev and Stesmans, 2000)."], "this_stack": {"electron_barrier_ev": 0.786, "hole_barrier_ev": 3.028, "r2scan_gap_at_one_k_point_ev": 1.545}, "mean_of_all_stacks": {"electron_barrier_ev": 1.131, "hole_barrier_ev": 2.682, "percent_with_a_gap": 70.0}, "partly_crystallised": false, "strongest_bragg_peak_of_the_cations": 0.185, "mean_atom_of_the_channel_faces": {"bonds_to_insulator_anions": 2.375, "bonds_to_insulator_cations": 0.188, "bonds_along_the_face": 0.0, "share_with_under_four_bonds": 0.0}, "largest_force_left_ev_angstrom": 0.134, "quench_ps": 14.1, "structure_from_learned_potential": {"lattice_angstrom": [[11.355, 0.0, 0.0], [0.0, 11.355, 0.0], [0.0, 0.0, 34.127]], "sites_fractional": [["Ga", 0.0066, 0.0264, 0.411], ["In", 0.2566, 0.2546, 0.4131], ["Ga", 0.9985, 0.4956, 0.4045], ["In", 0.227, 0.7328, 0.4201], ["Ga", 0.4981, 0.983, 0.4113], ["In", 0.7743, 0.2675, 0.4088], ["Ga", 0.496, 0.4839, 0.4135], ["In", 0.7257, 0.6876, 0.4308], ["P", 0.1224, 0.3721, 0.3697], ["P", 0.3886, 0.1213, 0.3735], ["P", 0.1088, 0.8723, 0.3772], ["P", 0.3839, 0.6272, 0.3782], ["P", 0.6136, 0.3682, 0.372], ["P", 0.8854, 0.128, 0.3677], ["P", 0.6245, 0.852, 0.3788], ["P", 0.8725, 0.6287, 0.3738], ["Ga", 0.0029, 0.2518, 0.3298], ["In", 0.2468, 0.9956, 0.334], ["Ga", 0.9951, 0.7511, 0.3335], ["In", 0.2563, 0.5057, 0.3322], ["Ga", 0.4984, 0.2455, 0.3316], ["In", 0.7431, 0.9898, 0.3339], ["Ga", 0.5004, 0.7502, 0.3344], ["In", 0.7474, 0.4993, 0.3315], ["P", 0.1144, 0.125, 0.2911], ["P", 0.3856, 0.375, 0.2911], ["P", 0.1144, 0.625, 0.2911], ["P", 0.3856, 0.875, 0.2911], ["P", 0.6144, 0.125, 0.2911], ["P", 0.8856, 0.375, 0.2911], ["P", 0.6144, 0.625, 0.2911], ["P", 0.8856, 0.875, 0.2911], ["Ga", 0.0, 0.0, 0.2495], ["In", 0.25, 0.25, 0.2495], ["Ga", 0.0, 0.5, 0.2495], ["In", 0.25, 0.75, 0.2495], ["Ga", 0.5, 0.0, 0.2495], ["In", 0.75, 0.25, 0.2495], ["Ga", 0.5, 0.5, 0.2495], ["In", 0.75, 0.75, 0.2495], ["P", 0.1144, 0.375, 0.208], ["P", 0.3856, 0.125, 0.208], ["P", 0.1144, 0.875, 0.208], ["P", 0.3856, 0.625, 0.208], ["P", 0.6144, 0.375, 0.208], ["P", 0.8856, 0.125, 0.208], ["P", 0.6144, 0.875, 0.208], ["P", 0.8856, 0.625, 0.208], ["Ga", 0.0, 0.25, 0.1664], ["In", 0.25, 0.0, 0.1664], ["Ga", 0.0, 0.75, 0.1664], ["In", 0.25, 0.5, 0.1664], ["Ga", 0.5, 0.25, 0.1664], ["In", 0.75, 0.0, 0.1664], ["Ga", 0.5, 0.75, 0.1664], ["In", 0.75, 0.5, 0.1664], ["P", 0.1144, 0.125, 0.1248], ["P", 0.3856, 0.375, 0.1248], ["P", 0.1144, 0.625, 0.1248], ["P", 0.3856, 0.875, 0.1248], ["P", 0.6144, 0.125, 0.1248], ["P", 0.8856, 0.375, 0.1248], ["P", 0.6144, 0.625, 0.1248], ["P", 0.8856, 0.875, 0.1248], ["Ga", 0.9918, 0.0052, 0.0818], ["In", 0.2461, 0.2549, 0.0825], ["Ga", 0.0025, 0.4939, 0.0831], ["In", 0.2471, 0.7536, 0.0831], ["Ga", 0.5053, 0.9964, 0.0824], ["In", 0.751, 0.2517, 0.0821], ["Ga", 0.497, 0.5036, 0.0856], ["In", 0.7551, 0.7536, 0.0795], ["P", 0.127, 0.3917, 0.0401], ["P", 0.3824, 0.1188, 0.0441], ["P", 0.1088, 0.8797, 0.042], ["P", 0.3902, 0.6305, 0.0446], ["P", 0.6122, 0.3858, 0.0451], ["P", 0.8856, 0.1363, 0.036], ["P", 0.6283, 0.8943, 0.0353], ["P", 0.897, 0.6171, 0.0396], ["Ga", 0.0307, 0.2528, 0.9993], ["In", 0.2398, 0.0104, 0.0014], ["Ga", 0.03, 0.7361, 0.9988], ["In", 0.2665, 0.5271, 0.9942], ["Ga", 0.4756, 0.2693, 0.0095], ["In", 0.7269, 0.0629, 0.9861], ["Ga", 0.5122, 0.7479, 0.0037], ["In", 0.7336, 0.5214, 0.0005], ["O", 0.625, 0.2912, 0.8738], ["Ge", 0.915, 0.8763, 0.8432], ["O", 0.9117, 0.7431, 0.6128], ["Ti", 0.4638, 0.3517, 0.8547], ["O", 0.6837, 0.4323, 0.9482], ["Ti", 0.6412, 0.1461, 0.4887], ["O", 0.8809, 0.6094, 0.678], ["O", 0.0308, 0.8929, 0.8101], ["O", 0.7662, 0.2248, 0.4674], ["O", 0.2515, 0.7644, 0.4827], ["O", 0.9834, 0.9438, 0.5314], ["O", 0.7971, 0.7851, 0.8308], ["O", 0.8891, 0.331, 0.6045], ["Ti", 0.7167, 0.0601, 0.6789], ["O", 0.7697, 0.9712, 0.5985], ["Ge", 0.382, 0.7819, 0.8472], ["O", 0.7191, 0.8245, 0.4755], ["Ti", 0.9129, 0.0053, 0.6341], ["O", 0.6968, 0.0812, 0.7289], ["Ge", 0.5432, 0.2628, 0.5661], ["O", 0.0911, 0.5996, 0.4362], ["Ti", 0.3262, 0.7985, 0.7214], ["Ti", 0.1798, 0.9388, 0.7935], ["Ge", 0.6442, 0.7729, 0.5205], ["Ti", 0.6083, 0.4812, 0.5053], ["O", 0.4049, 0.8316, 0.9739], ["O", 0.0308, 0.4486, 0.8782], ["Ti", 0.7789, 0.4071, 0.5754], ["Ge", 0.7529, 0.2961, 0.8442], ["Ti", 0.3091, 0.3486, 0.9292], ["Ti", 0.8088, 0.3161, 0.6518], ["O", 0.3028, 0.8836, 0.8198], ["O", 0.8047, 0.7917, 0.5393], ["O", 0.1536, 0.9783, 0.4826], ["O", 0.3313, 0.177, 0.9323], ["O", 0.6119, 0.5403, 0.4486], ["O", 0.7335, 0.4573, 0.6316], ["Ti", 0.4996, 0.2504, 0.6649], ["O", 0.2622, 0.2395, 0.4768], ["O", 0.4889, 0.2196, 0.7595], ["O", 0.4644, 0.7838, 0.749], ["Ge", 0.3834, 0.8542, 0.4846], ["Ti", 0.3647, 0.087, 0.552], ["O", 0.8509, 0.0138, 0.8559], ["O", 0.4817, 0.2638, 0.613], ["O", 0.0113, 0.1295, 0.9126], ["O", 0.0572, 0.506, 0.7302], ["O", 0.8395, 0.5652, 0.5779], ["O", 0.9884, 0.7953, 0.4747], ["O", 0.9708, 0.8297, 0.8893], ["Ti", 0.6309, 0.292, 0.932], ["O", 0.3763, 0.9794, 0.5143], ["O", 0.7609, 0.0415, 0.5171], ["O", 0.3893, 0.2194, 0.8394], ["O", 0.2055, 0.0713, 0.8679], ["O", 0.7692, 0.4335, 0.8226], ["O", 0.65, 0.6181, 0.5251], ["O", 0.4603, 0.3678, 0.6961], ["Ti", 0.6446, 0.2042, 0.7625], ["O", 0.8121, 0.5474, 0.7525], ["Ti", 0.0083, 0.3153, 0.9078], ["Ti", 0.194, 0.533, 0.7572], ["O", 0.8521, 0.6037, 0.4677], ["O", 0.8143, 0.9344, 0.6706], ["O", 0.4297, 0.109, 0.6768], ["O", 0.5178, 0.4104, 0.81], ["O", 0.7896, 0.4019, 0.5199], ["O", 0.5308, 0.5419, 0.7495], ["O", 0.5458, 0.1212, 0.5412], ["O", 0.1354, 0.1458, 0.9777], ["O", 0.3858, 0.3832, 0.4359], ["Ti", 0.8654, 0.0966, 0.9007], ["Ge", 0.4977, 0.6638, 0.7798], ["Ti", 0.9968, 0.6154, 0.4823], ["O", 0.8578, 0.1421, 0.6577], ["Ti", 0.9128, 0.3466, 0.487], ["O", 0.1091, 0.138, 0.4314], ["O", 0.7137, 0.2234, 0.5756], ["O", 0.3045, 0.7642, 0.89], ["O", 0.6663, 0.3572, 0.7498], ["Ge", 0.9075, 0.7022, 0.5638], ["O", 0.3066, 0.4187, 0.7562], ["O", 0.3735, 0.3645, 0.9831], ["O", 0.3193, 0.4259, 0.8708], ["O", 0.5039, 0.7687, 0.495], ["O", 0.3811, 0.8919, 0.4347], ["O", 0.3867, 0.6569, 0.8154], ["O", 0.9055, 0.7456, 0.9655], ["Ti", 0.532, 0.5525, 0.932], ["Ti", 0.4605, 0.3822, 0.7511], ["O", 0.2626, 0.655, 0.7294], ["O", 0.9346, 0.0987, 0.5832], ["O", 0.9644, 0.3339, 0.9574], ["O", 0.1574, 0.5437, 0.8085], ["O", 0.8725, 0.2574, 0.8736], ["O", 0.2224, 0.9428, 0.943], ["O", 0.606, 0.638, 0.9759], ["Ti", 0.1945, 0.1073, 0.9211], ["O", 0.3618, 0.863, 0.6712], ["Ge", 0.9115, 0.5095, 0.7162], ["O", 0.1738, 0.8778, 0.5585], ["O", 0.1948, 0.1126, 0.5471], ["O", 0.0327, 0.6806, 0.5352], ["Ti", 0.1155, 0.8463, 0.5093], ["O", 0.7288, 0.7771, 0.9059], ["O", 0.2038, 0.4533, 0.944], ["O", 0.9987, 0.2146, 0.5], ["O", 0.2171, 0.8888, 0.7438], ["O", 0.7214, 0.1908, 0.8085], ["O", 0.0183, 0.4582, 0.4979], ["O", 0.6039, 0.4061, 0.5597], ["O", 0.662, 0.2245, 0.6653], ["O", 0.0657, 0.9767, 0.6249], ["Ge", 0.6549, 0.8653, 0.6081], ["O", 0.8964, 0.9902, 0.449], ["Ti", 0.1655, 0.4379, 0.8495], ["Ti", 0.8034, 0.6248, 0.6331], ["O", 0.8288, 0.9728, 0.9402], ["Ti", 0.6618, 0.7334, 0.8592], ["O", 0.5856, 0.849, 0.5628], ["O", 0.585, 0.6041, 0.8857], ["O", 0.5788, 0.1982, 0.9741], ["O", 0.6342, 0.6467, 0.8047], ["O", 0.8812, 0.3723, 0.6936], ["Ti", 0.1352, 0.1405, 0.487], ["O", 0.7492, 0.1766, 0.9316], ["O", 0.3892, 0.2622, 0.5425], ["O", 0.1726, 0.6987, 0.9735], ["Ge", 0.7911, 0.0928, 0.5642], ["O", 0.6793, 0.7298, 0.6297], ["Ti", 0.0879, 0.0059, 0.5713], ["Ti", 0.6893, 0.497, 0.7815], ["O", 0.531, 0.8244, 0.8515], ["O", 0.1557, 0.3, 0.8236], ["Ti", 0.8683, 0.9051, 0.4908], ["O", 0.4822, 0.384, 0.916], ["O", 0.4462, 0.4843, 0.5056], ["O", 0.5754, 0.0652, 0.4513], ["O", 0.5576, 0.2982, 0.4878], ["O", 0.3759, 0.0181, 0.6001], ["O", 0.5828, 0.9604, 0.643], ["O", 0.3933, 0.6137, 0.9435], ["Ge", 0.8613, 0.8257, 0.9259], ["Ti", 0.2864, 0.784, 0.9429], ["O", 0.1663, 0.2774, 0.903], ["Ge", 0.2421, 0.1737, 0.8317], ["O", 0.9082, 0.3813, 0.4321], ["Ti", 0.4006, 0.3387, 0.4913], ["Ge", 0.4226, 0.983, 0.6481], ["O", 0.2104, 0.0939, 0.789]]}, "structure_after_r2scan": {"lattice_angstrom": [[11.355, 0.0, 0.0], [0.0, 11.355, 0.0], [0.0, 0.0, 34.127]], "sites_fractional": [["Ga", 0.0062, 0.0258, 0.4115], ["In", 0.2566, 0.2539, 0.414], ["Ga", 0.9987, 0.4951, 0.4053], ["In", 0.2253, 0.7319, 0.4211], ["Ga", 0.497, 0.9829, 0.4118], ["In", 0.7744, 0.2674, 0.41], ["Ga", 0.4944, 0.4836, 0.4143], ["In", 0.7255, 0.6874, 0.4312], ["P", 0.1221, 0.371, 0.3704], ["P", 0.389, 0.122, 0.3742], ["P", 0.108, 0.8711, 0.3779], ["P", 0.3831, 0.6281, 0.3791], ["P", 0.6131, 0.3678, 0.3729], ["P", 0.8849, 0.1282, 0.3683], ["P", 0.6236, 0.8511, 0.3798], ["P", 0.8727, 0.629, 0.3746], ["Ga", 0.0024, 0.2514, 0.3298], ["In", 0.2468, 0.9953, 0.3343], ["Ga", 0.9951, 0.7505, 0.3333], ["In", 0.2561, 0.5055, 0.3326], ["Ga", 0.4984, 0.2457, 0.3314], ["In", 0.7427, 0.989, 0.3341], ["Ga", 0.5001, 0.75, 0.3344], ["In", 0.7474, 0.4991, 0.3319], ["P", 0.1144, 0.125, 0.2911], ["P", 0.3856, 0.375, 0.2911], ["P", 0.1144, 0.625, 0.2911], ["P", 0.3856, 0.875, 0.2911], ["P", 0.6144, 0.125, 0.2911], ["P", 0.8856, 0.375, 0.2911], ["P", 0.6144, 0.625, 0.2911], ["P", 0.8856, 0.875, 0.2911], ["Ga", 0.0, 0.0, 0.2495], ["In", 0.25, 0.25, 0.2495], ["Ga", 0.0, 0.5, 0.2495], ["In", 0.25, 0.75, 0.2495], ["Ga", 0.5, 0.0, 0.2495], ["In", 0.75, 0.25, 0.2495], ["Ga", 0.5, 0.5, 0.2495], ["In", 0.75, 0.75, 0.2495], ["P", 0.1144, 0.375, 0.208], ["P", 0.3856, 0.125, 0.208], ["P", 0.1144, 0.875, 0.208], ["P", 0.3856, 0.625, 0.208], ["P", 0.6144, 0.375, 0.208], ["P", 0.8856, 0.125, 0.208], ["P", 0.6144, 0.875, 0.208], ["P", 0.8856, 0.625, 0.208], ["Ga", 0.0, 0.25, 0.1664], ["In", 0.25, 0.0, 0.1664], ["Ga", 0.0, 0.75, 0.1664], ["In", 0.25, 0.5, 0.1664], ["Ga", 0.5, 0.25, 0.1664], ["In", 0.75, 0.0, 0.1664], ["Ga", 0.5, 0.75, 0.1664], ["In", 0.75, 0.5, 0.1664], ["P", 0.1144, 0.125, 0.1248], ["P", 0.3856, 0.375, 0.1248], ["P", 0.1144, 0.625, 0.1248], ["P", 0.3856, 0.875, 0.1248], ["P", 0.6144, 0.125, 0.1248], ["P", 0.8856, 0.375, 0.1248], ["P", 0.6144, 0.625, 0.1248], ["P", 0.8856, 0.875, 0.1248], ["Ga", 0.9904, 0.0063, 0.0819], ["In", 0.2451, 0.2556, 0.0828], ["Ga", 0.0031, 0.4936, 0.0837], ["In", 0.2467, 0.7542, 0.0831], ["Ga", 0.5056, 0.9952, 0.0825], ["In", 0.7511, 0.2509, 0.0824], ["Ga", 0.4974, 0.5032, 0.0857], ["In", 0.7544, 0.7531, 0.0795], ["P", 0.1264, 0.3924, 0.0402], ["P", 0.3814, 0.118, 0.045], ["P", 0.1055, 0.8793, 0.0425], ["P", 0.3896, 0.6296, 0.0452], ["P", 0.6112, 0.3838, 0.0455], ["P", 0.8838, 0.1355, 0.036], ["P", 0.627, 0.8917, 0.0349], ["P", 0.8955, 0.6146, 0.0404], ["Ga", 0.0264, 0.2553, 0.9998], ["In", 0.2348, 0.0137, 0.0031], ["Ga", 0.0272, 0.7334, 0.0001], ["In", 0.2678, 0.5257, 0.9943], ["Ga", 0.4744, 0.2673, 0.0102], ["In", 0.7256, 0.0582, 0.9869], ["Ga", 0.5121, 0.7423, 0.0037], ["In", 0.7343, 0.5164, 0.0008], ["O", 0.6198, 0.2814, 0.8737], ["Ge", 0.9125, 0.8669, 0.8443], ["O", 0.9139, 0.7366, 0.6142], ["Ti", 0.4588, 0.3437, 0.8556], ["O", 0.6778, 0.4237, 0.9493], ["Ti", 0.6401, 0.1454, 0.4895], ["O", 0.8758, 0.6075, 0.6799], ["O", 0.0288, 0.8838, 0.8113], ["O", 0.7652, 0.2235, 0.4686], ["O", 0.2516, 0.7635, 0.4841], ["O", 0.9839, 0.9448, 0.5322], ["O", 0.7964, 0.7738, 0.8325], ["O", 0.8848, 0.3308, 0.6053], ["Ti", 0.7162, 0.057, 0.6788], ["O", 0.7667, 0.9741, 0.6004], ["Ge", 0.3805, 0.7754, 0.8494], ["O", 0.7209, 0.8228, 0.477], ["Ti", 0.9142, 0.0099, 0.6348], ["O", 0.6953, 0.0744, 0.7288], ["Ge", 0.5409, 0.2622, 0.5665], ["O", 0.0894, 0.5983, 0.4377], ["Ti", 0.3253, 0.7915, 0.7221], ["Ti", 0.1774, 0.9298, 0.795], ["Ge", 0.6441, 0.7719, 0.5216], ["Ti", 0.6049, 0.4831, 0.5053], ["O", 0.4033, 0.8236, 0.9736], ["O", 0.0282, 0.4456, 0.878], ["Ti", 0.7755, 0.4065, 0.5756], ["Ge", 0.7474, 0.289, 0.8442], ["Ti", 0.3039, 0.347, 0.9305], ["Ti", 0.8025, 0.3163, 0.6521], ["O", 0.2974, 0.8775, 0.8235], ["O", 0.8037, 0.792, 0.5418], ["O", 0.1543, 0.977, 0.4838], ["O", 0.3257, 0.1769, 0.9337], ["O", 0.6098, 0.5396, 0.4504], ["O", 0.7302, 0.457, 0.6333], ["Ti", 0.4967, 0.2482, 0.6654], ["O", 0.2622, 0.2376, 0.4781], ["O", 0.4869, 0.2131, 0.7609], ["O", 0.4612, 0.7804, 0.751], ["Ge", 0.3838, 0.8527, 0.4851], ["Ti", 0.364, 0.0857, 0.5527], ["O", 0.8487, 0.0044, 0.857], ["O", 0.4801, 0.262, 0.6136], ["O", 0.0049, 0.128, 0.9146], ["O", 0.0536, 0.5002, 0.7309], ["O", 0.837, 0.5633, 0.5791], ["O", 0.9879, 0.7936, 0.4763], ["O", 0.9687, 0.8222, 0.8906], ["Ti", 0.6241, 0.2837, 0.9325], ["O", 0.3753, 0.9756, 0.5159], ["O", 0.7594, 0.0405, 0.5184], ["O", 0.3843, 0.2112, 0.8405], ["O", 0.1984, 0.0675, 0.8696], ["O", 0.76, 0.4283, 0.8239], ["O", 0.6484, 0.6172, 0.5274], ["O", 0.4576, 0.3638, 0.6974], ["Ti", 0.6429, 0.1982, 0.7619], ["O", 0.8108, 0.5416, 0.7542], ["Ti", 0.002, 0.3134, 0.9084], ["Ti", 0.1922, 0.5245, 0.7573], ["O", 0.8492, 0.6034, 0.4699], ["O", 0.8165, 0.9342, 0.6709], ["O", 0.4295, 0.1062, 0.678], ["O", 0.5103, 0.404, 0.8109], ["O", 0.7898, 0.3995, 0.521], ["O", 0.5263, 0.5363, 0.7511], ["O", 0.5447, 0.1205, 0.5418], ["O", 0.1306, 0.1472, 0.9788], ["O", 0.3843, 0.3837, 0.4375], ["Ti", 0.8607, 0.091, 0.9012], ["Ge", 0.4934, 0.659, 0.781], ["Ti", 0.9947, 0.6138, 0.4834], ["O", 0.8556, 0.1434, 0.6588], ["Ti", 0.9135, 0.3459, 0.488], ["O", 0.1089, 0.1372, 0.4325], ["O", 0.7104, 0.2215, 0.5778], ["O", 0.3057, 0.7545, 0.8927], ["O", 0.6609, 0.3528, 0.7512], ["Ge", 0.9063, 0.6992, 0.5647], ["O", 0.3023, 0.4078, 0.7578], ["O", 0.3715, 0.3608, 0.9839], ["O", 0.3137, 0.4185, 0.8719], ["O", 0.5044, 0.7673, 0.4957], ["O", 0.3798, 0.8924, 0.4356], ["O", 0.3844, 0.6515, 0.8174], ["O", 0.9025, 0.7409, 0.9667], ["Ti", 0.5335, 0.5427, 0.9329], ["Ti", 0.4572, 0.3753, 0.7524], ["O", 0.2656, 0.6457, 0.7307], ["O", 0.9332, 0.0981, 0.5839], ["O", 0.9565, 0.3344, 0.9577], ["O", 0.1576, 0.5394, 0.8084], ["O", 0.8674, 0.253, 0.8738], ["O", 0.2182, 0.944, 0.9448], ["O", 0.6058, 0.6318, 0.9765], ["Ti", 0.1871, 0.109, 0.9224], ["O", 0.3609, 0.8607, 0.6725], ["Ge", 0.9079, 0.5055, 0.7169], ["O", 0.1725, 0.8758, 0.5598], ["O", 0.1954, 0.1118, 0.5483], ["O", 0.0316, 0.6788, 0.5366], ["Ti", 0.1155, 0.8451, 0.5101], ["O", 0.7242, 0.7738, 0.9077], ["O", 0.1931, 0.4444, 0.9465], ["O", 0.9986, 0.2135, 0.5018], ["O", 0.2166, 0.8789, 0.7456], ["O", 0.7198, 0.1845, 0.8079], ["O", 0.0173, 0.4571, 0.5], ["O", 0.6027, 0.405, 0.5607], ["O", 0.6586, 0.2229, 0.6668], ["O", 0.0673, 0.9806, 0.6259], ["Ge", 0.6544, 0.8648, 0.6085], ["O", 0.8978, 0.99, 0.4503], ["Ti", 0.1622, 0.4331, 0.8495], ["Ti", 0.8025, 0.6236, 0.6339], ["O", 0.8287, 0.9682, 0.9414], ["Ti", 0.6588, 0.7271, 0.8611], ["O", 0.5842, 0.8484, 0.5636], ["O", 0.5847, 0.5981, 0.8862], ["O", 0.5764, 0.1926, 0.9752], ["O", 0.6299, 0.6419, 0.8058], ["O", 0.876, 0.3688, 0.6947], ["Ti", 0.1344, 0.1395, 0.4874], ["O", 0.7438, 0.169, 0.9317], ["O", 0.3881, 0.2616, 0.5435], ["O", 0.171, 0.6988, 0.9748], ["Ge", 0.7891, 0.0928, 0.5652], ["O", 0.6803, 0.7303, 0.6308], ["Ti", 0.0884, 0.005, 0.572], ["Ti", 0.6851, 0.494, 0.7822], ["O", 0.5284, 0.82, 0.8536], ["O", 0.1521, 0.2934, 0.8248], ["Ti", 0.8683, 0.9047, 0.4917], ["O", 0.4799, 0.3754, 0.9162], ["O", 0.4439, 0.4841, 0.5074], ["O", 0.5736, 0.0635, 0.4527], ["O", 0.5563, 0.2985, 0.489], ["O", 0.3737, 0.0176, 0.6014], ["O", 0.5808, 0.9572, 0.6441], ["O", 0.3931, 0.592, 0.9454], ["Ge", 0.8583, 0.8207, 0.9269], ["Ti", 0.2786, 0.7891, 0.9444], ["O", 0.1596, 0.2739, 0.9042], ["Ge", 0.2372, 0.1662, 0.8327], ["O", 0.9084, 0.3816, 0.4336], ["Ti", 0.3993, 0.3387, 0.4921], ["Ge", 0.4212, 0.9803, 0.6489], ["O", 0.2067, 0.085, 0.7903]]}, "definitions": "The barrier for holes is the channel's valence edge less the insulator's, and that for electrons is the insulator's conduction edge less the channel's. By our own rule, the glass's valence edge passes over one filled level for every 20 anions, which in oxides usually puts it 0.2 to 0.7 eV under the highest, and with nitrogen can put it further. Its conduction edge passes over up to as many empty levels that are spread over fewer than ten atoms.", "run_times": ["r²SCAN and HSE06 on the channel's crystal in our DFT code (8 atoms): 85 s on 16 vCPUs (Intel Xeon).", "melt, quench and vibrations of the glass with PET-MAD, 6 runs (108 atoms): 2,069 to 2,757 s each on 4 vCPUs (AMD EPYC).", "r²SCAN relaxation of the glass in our DFT code, 6 runs (108 atoms): 284 to 808 s each on 16 vCPUs (AMD EPYC, Intel Xeon).", "levels of the glass in our DFT code, once with HSE06 and twice with dielectric-dependent PBE0, 6 runs (108 atoms): 368 to 1,168 s each on 16 vCPUs (AMD EPYC, Intel Xeon).", "melt and quench of the insulator on the channel with PET-MAD, 10 runs (238 atoms): 1,126 to 1,318 s each on 16 vCPUs (AMD EPYC).", "r²SCAN relaxation of the stack in our DFT code, 10 runs (238 atoms): 188 to 605 s each on 16 vCPUs (AMD EPYC, Intel Xeon)."]}